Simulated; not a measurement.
{"formula": "YRhGa2", "space_group": "Cmcm", "property": "electric field gradients and quadrupole couplings", "method": {"name": "r²SCAN", "program": "dft", "known_error": "In our tests on 74 crystals, 83 quadrupole couplings of various elements lay typically 10% from the measured ones, and within 25% four times in five, though small ones can be far off."}, "notes": ["The gradients are for atoms at rest. Vzz is the tensor's principal value of largest size. A coupling is the size of eQVzz/h, for the isotope's tabulated quadrupole moment Q (Stone, IAEA, INDC(NDS)-0833, 2021)."], "caution": "Some of these results are doubtful; see the notes after them.", "values": {"sites": {"Y": {"Vzz_1e21_V_per_m2": -5.82, "asymmetry": 0.84}, "Rh": {"Vzz_1e21_V_per_m2": -5.17, "asymmetry": 0.27}, "Ga": {"Vzz_1e21_V_per_m2": 5.78, "asymmetry": 0.04, "Vzz_axis": "at 84° to its shortest bond (to Ga)", "isotope": "69Ga", "quadrupole_coupling_size_MHz": 23.9, "highest_NQR_line_MHz": 11.9}}}, "structure": {"cell": {"a": 4.31, "b": 10.047, "c": 6.677}, "sites": [["Y", "4c", 0, 0.0803, 0.25], ["Rh", "4c", 0, 0.7967, 0.25], ["Ga", "8f", 0, 0.3636, 0.0558]], "relaxed_in": "r²SCAN", "starting_structure": "a calculated one from the Alexandria database"}, "ground_state": {"method": "r²SCAN", "program": "dft", "energy_above_hull_meV_per_atom": 22, "magnetic_order": "none"}, "notes_on_the_results": {"notes": ["Among the atoms of Ga, Vzz lies along 2 different directions.", "By Löwdin's projections, Ga's p orbital along the axis of Vzz holds 0.70 electrons, and the two across it 0.80 each on average. These counts move charge from anions to cations, so they compare only between sites with like neighbours, and to about 0.03 electron. In our tests an imbalance of under 0.2 electron followed the gradient poorly.", "At Y and Rh, a coarser mesh of k-points may change the gradient by up to a quarter, or by 0.04 × 10²¹ V/m² where it is small.", "Where the asymmetry is near 1, Vzz's sign and axis say little."]}, "run_times": {"this_property": ["r²SCAN single point with electric field gradients, 2 runs (8 atoms): 13 s (1,350 k-points) and 20 s (2,688 k-points) on 16 vCPUs (AMD EPYC).", "r²SCAN single point (8 atoms, 600 k-points): 31 s on 4 vCPUs (AMD EPYC).", "Together these used 11 vCPU-minutes."]}}